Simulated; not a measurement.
{"series": "Wet etching of SiH₂–Si on an edge of a ten-atom cage cut from silicon and capped with H, as on a (100) face, with 3 further water molecules", "what_changes": "the etchant", "about": "These values are gathered from the members' own records, and the series may have further members that aren't given here. A pair of members is compared in the methods that have both. The methods disagree on it if two put it in opposite orders, each by more than any stated margin, and it's otherwise too close to tell if one is within that margin. Signs are counted likewise. A percentage is null where the mean size is within the margin. Agreement between methods doesn't show that they're right.", "quantities": [{"quantity": "the free-energy barrier at 25 °C, in kJ/mol, as the largest rise from the separate reactants, their complex or an intermediate", "methods_and_checks": ["Each cluster is a free molecule, whose name gives the bond that breaks after a dash, or as atoms 1 and 2 of its SMILES, and one step's rate isn't a film's etch rate. The functionals' values are def2-TZVPD single points by PySCF 2.15.1, in SMD water unless another continuum is named, on B3LYP-D4's structures, which a learned potential proposed, and with B3LYP-D4's vibrations. Any CCSD(T) is Psi4 1.11's DLPNO, with MP2's correction to the basis limit and ωB97M-V's solvation. The separate reactants are the cluster alone, and the etchant with its waters, each at 1 mol/L but for water, which is pure. Every method's barrier is along the path whose top is the lowest found by ωB97M-V, though it may start from a minimum beside that path, and every method's highest free energy is on that same path, which needn't be the lowest by the other methods. These calculations missed their check against measurements. ωB97M-V's barriers are 13 kJ/mol (17%) off on average for molecules in water, and order 49 of 53 clearly different pairs rightly, but its differences are about as far off as the measured ones are large. Against films' etch rates it's 27 kJ/mol (30%) off for Si, Ge and their compounds, and 44 (54%) too low for metals' oxides. It orders only 24 of 35 clear pairs of films rightly, and wrongly makes nitride faster than silica in dilute HF, and Ge slower than Si in H₂O₂.", {"for": ["OH⁻", "H₃O⁺ (hydrolysis)", "water, helped by H₃PO₄", "water, helped by NH₃", "OH⁻ with N(CH₃)₄⁺"], "about": "Water's own path also runs in such a bath, so a barrier above water's doesn't mean that this etchant slows the step."}, {"for": ["H₃O⁺ (hydrolysis)"], "about": "H₃O⁺ has to stay beside the bond, and one of its own few waters attacks, so its barrier is probably higher than in a bath. "}, {"for": ["HF with H₃O⁺", "F⁻ with NH₄⁺", "HF₂⁻ with NH₄⁺", "OH⁻ with N(CH₃)₄⁺", "H₂O₂ with HF, as an oxidant", "H₂O₂ with F⁻, as an oxidant", "H₂O₂ with NH₃, as an oxidant", "H₂O₂ with HCl, as an oxidant", "peracetic acid with HF, as an oxidant", "H₂SO₅, as an oxidant"], "about": "The etchant's parts start together, and the cost of bringing them together from a dilute bath is left out."}, {"for": ["H₂O₂, as an oxidant", "HO₂⁻, as an oxidant", "peracetic acid, as an oxidant", "H₂O₂ with HF, as an oxidant", "H₂O₂ with F⁻, as an oxidant", "H₂O₂ with NH₃, as an oxidant", "H₂O₂ with HCl, as an oxidant", "peracetic acid with HF, as an oxidant", "H₂SO₅, as an oxidant"], "about": "In our oxidations by peroxides, ωB97M-V is on average 14 kJ/mol (about 12% of the barrier) above CCSD(T) at 100 highest saddles whose O–O is over 1.7 Å, by up to 49, but on average level with it at 292 shorter ones. So a barrier with a long O–O is probably too high, and its choice between two mechanisms with unlike O–O lengths is unreliable."}, {"for": ["H₂O₂, as an oxidant", "HO₂⁻, as an oxidant", "peracetic acid, as an oxidant", "H₂O₂ with HF, as an oxidant", "H₂O₂ with F⁻, as an oxidant", "H₂O₂ with NH₃, as an oxidant", "H₂O₂ with HCl, as an oxidant", "peracetic acid with HF, as an oxidant", "H₂SO₅, as an oxidant", "ClO⁻, as an oxidant"], "about": "The products' complex is the lowest oxidised form that was found, which may lie further steps beyond the last saddle."}, {"for": ["ClO⁻, as an oxidant"], "about": "The search sought only the transfer of the oxidant's O, and not of its Cl, which may be much faster."}], "members": [{"member": "water", "note": "Direct. Its record lists a doubt.", "ωB97M-V": 121.6, "PBE0-D3(BJ)": 126.8, "r²SCAN-D4": 120.3, "LC-ωPBE-D3(BJ)": 144.1, "ωB97M-V in C-PCM": 133.6}, {"member": "OH⁻", "note": "Associative.", "ωB97M-V": 50.3, "PBE0-D3(BJ)": 57.7, "r²SCAN-D4": 52.5, "LC-ωPBE-D3(BJ)": 67.5, "ωB97M-V in C-PCM": 45.2}, {"member": "H₃O⁺ (hydrolysis)", "note": "Direct.", "PBE0-D3(BJ)": 170.8, "r²SCAN-D4": 166.2, "LC-ωPBE-D3(BJ)": 181.8, "ωB97M-V in C-PCM": 190.2}, {"member": "HF", "note": "Associative. Its record lists a doubt.", "ωB97M-V": 94.0, "PBE0-D3(BJ)": 97.1, "r²SCAN-D4": 97.6, "LC-ωPBE-D3(BJ)": 108.0, "ωB97M-V in C-PCM": 116.4}, {"member": "F⁻", "note": "Direct.", "ωB97M-V": 94.3, "PBE0-D3(BJ)": 104.0, "r²SCAN-D4": 92.4, "LC-ωPBE-D3(BJ)": 116.6, "ωB97M-V in C-PCM": 88.7}, {"member": "HF₂⁻", "note": "Associative. Its record lists a doubt.", "ωB97M-V": 98.3, "PBE0-D3(BJ)": 109.3, "r²SCAN-D4": 100.3, "LC-ωPBE-D3(BJ)": 131.5, "ωB97M-V in C-PCM": 95.0}, {"member": "HF with H₃O⁺", "note": "Direct. Its zero leaves out the coming together of HF and H₃O⁺ from a dilute bath, whose free energy is +21 kJ/mol by ωB97M-V at 1 mol/L, from three waters round each.", "ωB97M-V": 129.0, "PBE0-D3(BJ)": 135.4, "r²SCAN-D4": 131.5, "LC-ωPBE-D3(BJ)": 144.7, "ωB97M-V in C-PCM": 150.8}, {"member": "F⁻ with NH₄⁺", "note": "Associative. Its zero leaves out the coming together of F⁻ and NH₄⁺ from a dilute bath, whose free energy is −6 kJ/mol by ωB97M-V at 1 mol/L, from three waters round each.", "ωB97M-V": 108.5, "PBE0-D3(BJ)": 113.9, "r²SCAN-D4": 109.5, "LC-ωPBE-D3(BJ)": 132.9, "ωB97M-V in C-PCM": 102.0}, {"member": "HF₂⁻ with NH₄⁺", "note": "Associative. Its zero leaves out the coming together of HF₂⁻ and NH₄⁺ from a dilute bath, whose free energy is +11 kJ/mol by ωB97M-V at 1 mol/L, from three waters round each. Its record lists a doubt.", "ωB97M-V": 100.8, "PBE0-D3(BJ)": 113.4, "r²SCAN-D4": 108.0, "LC-ωPBE-D3(BJ)": 128.9, "ωB97M-V in C-PCM": 106.2}, {"member": "water, helped by H₃PO₄", "note": "Direct.", "ωB97M-V": 128.3, "PBE0-D3(BJ)": 125.0, "r²SCAN-D4": 125.7, "LC-ωPBE-D3(BJ)": 139.9, "ωB97M-V in C-PCM": 146.3}, {"member": "water, helped by NH₃", "note": "Direct.", "ωB97M-V": 74.1, "PBE0-D3(BJ)": 70.5, "r²SCAN-D4": 68.1, "LC-ωPBE-D3(BJ)": 80.4, "ωB97M-V in C-PCM": 79.6}, {"member": "OH⁻ with N(CH₃)₄⁺", "note": "Associative. Its zero leaves out the coming together of C₄H₁₂N⁺ and OH⁻ from a dilute bath, whose free energy is +6 kJ/mol by ωB97M-V at 1 mol/L, from three waters round each.", "ωB97M-V": 37.6, "PBE0-D3(BJ)": 45.0, "r²SCAN-D4": 45.1, "LC-ωPBE-D3(BJ)": 56.7, "ωB97M-V in C-PCM": 35.0}, {"member": "NH₂O⁻", "note": "Associative.", "ωB97M-V": 57.9, "PBE0-D3(BJ)": 65.3, "r²SCAN-D4": 60.8, "LC-ωPBE-D3(BJ)": 78.4, "ωB97M-V in C-PCM": 54.8}, {"member": "H₂O₂, as an oxidant", "note": "Oxidation in several steps. Its record lists a doubt.", "ωB97M-V": 129.2, "PBE0-D3(BJ)": 125.1, "r²SCAN-D4": 102.0, "LC-ωPBE-D3(BJ)": 149.6, "ωB97M-V in C-PCM": 142.0}, {"member": "HO₂⁻, as an oxidant", "note": "Oxidation in several steps.", "ωB97M-V": 58.3, "PBE0-D3(BJ)": 53.6, "r²SCAN-D4": 43.9, "LC-ωPBE-D3(BJ)": 86.8, "ωB97M-V in C-PCM": 51.8}, {"member": "peracetic acid, as an oxidant", "note": "Oxidation in one step.", "ωB97M-V": 120.6, "PBE0-D3(BJ)": 105.6, "r²SCAN-D4": 76.6, "LC-ωPBE-D3(BJ)": 142.0, "ωB97M-V in C-PCM": 138.9}, {"member": "H₂O₂ with HF, as an oxidant", "note": "Oxidation in one step. Its zero leaves out the coming together of HF and H₂O₂ from a dilute bath, whose free energy is +10 kJ/mol by ωB97M-V at 1 mol/L, from three waters round each.", "ωB97M-V": 123.5, "PBE0-D3(BJ)": 112.1, "LC-ωPBE-D3(BJ)": 142.2, "ωB97M-V in C-PCM": 136.9}, {"member": "H₂O₂ with F⁻, as an oxidant", "note": "Oxidation in several steps. Its zero leaves out the coming together of F⁻ and H₂O₂ from a dilute bath, whose free energy is −6 kJ/mol by ωB97M-V at 1 mol/L, from three waters round each.", "ωB97M-V": 114.7, "PBE0-D3(BJ)": 107.0, "r²SCAN-D4": 75.1, "LC-ωPBE-D3(BJ)": 143.9, "ωB97M-V in C-PCM": 103.7}, {"member": "H₂O₂ with NH₃, as an oxidant", "note": "Oxidation in several steps. Its zero leaves out the coming together of NH₃ and H₂O₂ from a dilute bath, whose free energy is +3 kJ/mol by ωB97M-V at 1 mol/L, from three waters round each.", "PBE0-D3(BJ)": 75.9, "r²SCAN-D4": 53.9, "LC-ωPBE-D3(BJ)": 109.8, "ωB97M-V in C-PCM": 89.5}, {"member": "H₂O₂ with HCl, as an oxidant", "note": "Oxidation in one step. Its zero leaves out the coming together of Cl⁻, H₃O⁺ and H₂O₂ from a dilute bath, whose free energy is +42 kJ/mol by ωB97M-V at 1 mol/L, from three waters round each. Its record lists a doubt.", "ωB97M-V": 130.4, "PBE0-D3(BJ)": 127.0, "r²SCAN-D4": 102.2, "LC-ωPBE-D3(BJ)": 148.9, "ωB97M-V in C-PCM": 140.5}, {"member": "peracetic acid with HF, as an oxidant", "note": "Oxidation in several steps. Its zero leaves out the coming together of C₂H₄O₃ and HF from a dilute bath, whose free energy is +7 kJ/mol by ωB97M-V at 1 mol/L, from three waters round each.", "ωB97M-V": 120.8, "PBE0-D3(BJ)": 111.0, "LC-ωPBE-D3(BJ)": 142.2, "ωB97M-V in C-PCM": 133.3}, {"member": "H₂SO₅, as an oxidant", "note": "Oxidation in one step. Its zero leaves out the coming together of HSO₅⁻ and H₃O⁺ from a dilute bath, whose free energy is +20 kJ/mol by ωB97M-V at 1 mol/L, from three waters round each. Its record lists a doubt.", "ωB97M-V": 142.8, "PBE0-D3(BJ)": 125.8, "LC-ωPBE-D3(BJ)": 160.5, "ωB97M-V in C-PCM": 164.6}, {"member": "ClO⁻, as an oxidant", "note": "Oxidation in several steps.", "ωB97M-V": 61.2, "PBE0-D3(BJ)": 52.8, "r²SCAN-D4": 43.0, "LC-ωPBE-D3(BJ)": 89.6, "ωB97M-V in C-PCM": 58.3}]}, {"quantity": "the path's highest free energy above the separate reactants at 25 °C, in kJ/mol", "methods_and_checks": ["Each cluster is a free molecule, whose name gives the bond that breaks after a dash, or as atoms 1 and 2 of its SMILES, and one step's rate isn't a film's etch rate. The functionals' values are def2-TZVPD single points by PySCF 2.15.1, in SMD water unless another continuum is named, on B3LYP-D4's structures, which a learned potential proposed, and with B3LYP-D4's vibrations. Any CCSD(T) is Psi4 1.11's DLPNO, with MP2's correction to the basis limit and ωB97M-V's solvation. The separate reactants are the cluster alone, and the etchant with its waters, each at 1 mol/L but for water, which is pure. Every method's barrier is along the path whose top is the lowest found by ωB97M-V, though it may start from a minimum beside that path, and every method's highest free energy is on that same path, which needn't be the lowest by the other methods. These calculations missed their check against measurements. ωB97M-V's barriers are 13 kJ/mol (17%) off on average for molecules in water, and order 49 of 53 clearly different pairs rightly, but its differences are about as far off as the measured ones are large. Against films' etch rates it's 27 kJ/mol (30%) off for Si, Ge and their compounds, and 44 (54%) too low for metals' oxides. It orders only 24 of 35 clear pairs of films rightly, and wrongly makes nitride faster than silica in dilute HF, and Ge slower than Si in H₂O₂.", {"for": ["OH⁻", "H₃O⁺ (hydrolysis)", "water, helped by H₃PO₄", "water, helped by NH₃", "OH⁻ with N(CH₃)₄⁺"], "about": "Water's own path also runs in such a bath, so a barrier above water's doesn't mean that this etchant slows the step."}, {"for": ["H₃O⁺ (hydrolysis)"], "about": "H₃O⁺ has to stay beside the bond, and one of its own few waters attacks, so its barrier is probably higher than in a bath. "}, {"for": ["HF with H₃O⁺", "F⁻ with NH₄⁺", "HF₂⁻ with NH₄⁺", "OH⁻ with N(CH₃)₄⁺", "H₂O₂ with HF, as an oxidant", "H₂O₂ with F⁻, as an oxidant", "H₂O₂ with NH₃, as an oxidant", "H₂O₂ with HCl, as an oxidant", "peracetic acid with HF, as an oxidant", "H₂SO₅, as an oxidant"], "about": "The etchant's parts start together, and the cost of bringing them together from a dilute bath is left out."}, {"for": ["H₂O₂, as an oxidant", "HO₂⁻, as an oxidant", "peracetic acid, as an oxidant", "H₂O₂ with HF, as an oxidant", "H₂O₂ with F⁻, as an oxidant", "H₂O₂ with NH₃, as an oxidant", "H₂O₂ with HCl, as an oxidant", "peracetic acid with HF, as an oxidant", "H₂SO₅, as an oxidant"], "about": "In our oxidations by peroxides, ωB97M-V is on average 14 kJ/mol (about 12% of the barrier) above CCSD(T) at 100 highest saddles whose O–O is over 1.7 Å, by up to 49, but on average level with it at 292 shorter ones. So a barrier with a long O–O is probably too high, and its choice between two mechanisms with unlike O–O lengths is unreliable."}, {"for": ["H₂O₂, as an oxidant", "HO₂⁻, as an oxidant", "peracetic acid, as an oxidant", "H₂O₂ with HF, as an oxidant", "H₂O₂ with F⁻, as an oxidant", "H₂O₂ with NH₃, as an oxidant", "H₂O₂ with HCl, as an oxidant", "peracetic acid with HF, as an oxidant", "H₂SO₅, as an oxidant", "ClO⁻, as an oxidant"], "about": "The products' complex is the lowest oxidised form that was found, which may lie further steps beyond the last saddle."}, {"for": ["ClO⁻, as an oxidant"], "about": "The search sought only the transfer of the oxidant's O, and not of its Cl, which may be much faster."}], "members": [{"member": "water", "ωB97M-V": 121.6, "PBE0-D3(BJ)": 126.8, "r²SCAN-D4": 120.3, "LC-ωPBE-D3(BJ)": 144.1, "ωB97M-V in C-PCM": 133.6}, {"member": "OH⁻", "ωB97M-V": 50.3, "PBE0-D3(BJ)": 57.7, "r²SCAN-D4": 52.5, "LC-ωPBE-D3(BJ)": 67.5, "ωB97M-V in C-PCM": 45.2}, {"member": "H₃O⁺ (hydrolysis)", "PBE0-D3(BJ)": 170.8, "r²SCAN-D4": 166.2, "LC-ωPBE-D3(BJ)": 181.8, "ωB97M-V in C-PCM": 190.2}, {"member": "HF", "ωB97M-V": 94.0, "PBE0-D3(BJ)": 97.1, "r²SCAN-D4": 97.6, "LC-ωPBE-D3(BJ)": 108.0, "ωB97M-V in C-PCM": 116.4}, {"member": "F⁻", "ωB97M-V": 94.3, "PBE0-D3(BJ)": 104.0, "r²SCAN-D4": 92.4, "LC-ωPBE-D3(BJ)": 116.6, "ωB97M-V in C-PCM": 88.7}, {"member": "HF₂⁻", "ωB97M-V": 98.3, "PBE0-D3(BJ)": 109.3, "r²SCAN-D4": 100.3, "LC-ωPBE-D3(BJ)": 131.5, "ωB97M-V in C-PCM": 95.0}, {"member": "HF with H₃O⁺", "ωB97M-V": 129.0, "PBE0-D3(BJ)": 135.4, "r²SCAN-D4": 131.5, "LC-ωPBE-D3(BJ)": 144.7, "ωB97M-V in C-PCM": 150.8}, {"member": "F⁻ with NH₄⁺", "ωB97M-V": 108.5, "PBE0-D3(BJ)": 113.9, "r²SCAN-D4": 109.5, "LC-ωPBE-D3(BJ)": 132.9, "ωB97M-V in C-PCM": 102.0}, {"member": "HF₂⁻ with NH₄⁺", "ωB97M-V": 100.8, "PBE0-D3(BJ)": 113.4, "r²SCAN-D4": 108.0, "LC-ωPBE-D3(BJ)": 128.9, "ωB97M-V in C-PCM": 106.2}, {"member": "water, helped by H₃PO₄", "ωB97M-V": 128.3, "PBE0-D3(BJ)": 125.0, "r²SCAN-D4": 125.7, "LC-ωPBE-D3(BJ)": 139.9, "ωB97M-V in C-PCM": 146.3}, {"member": "water, helped by NH₃", "ωB97M-V": 74.1, "PBE0-D3(BJ)": 70.5, "r²SCAN-D4": 68.1, "LC-ωPBE-D3(BJ)": 80.4, "ωB97M-V in C-PCM": 79.6}, {"member": "OH⁻ with N(CH₃)₄⁺", "ωB97M-V": 37.6, "PBE0-D3(BJ)": 45.0, "r²SCAN-D4": 45.1, "LC-ωPBE-D3(BJ)": 56.7, "ωB97M-V in C-PCM": 35.0}, {"member": "NH₂O⁻", "ωB97M-V": 57.9, "PBE0-D3(BJ)": 65.3, "r²SCAN-D4": 60.8, "LC-ωPBE-D3(BJ)": 78.4, "ωB97M-V in C-PCM": 54.8}, {"member": "H₂O₂, as an oxidant", "ωB97M-V": 129.2, "PBE0-D3(BJ)": 125.1, "r²SCAN-D4": 102.0, "LC-ωPBE-D3(BJ)": 149.6, "ωB97M-V in C-PCM": 142.0}, {"member": "HO₂⁻, as an oxidant", "ωB97M-V": 58.3, "PBE0-D3(BJ)": 53.6, "r²SCAN-D4": 43.9, "LC-ωPBE-D3(BJ)": 86.8, "ωB97M-V in C-PCM": 51.8}, {"member": "peracetic acid, as an oxidant", "ωB97M-V": 120.6, "PBE0-D3(BJ)": 105.6, "r²SCAN-D4": 76.6, "LC-ωPBE-D3(BJ)": 142.0, "ωB97M-V in C-PCM": 138.9}, {"member": "H₂O₂ with HF, as an oxidant", "ωB97M-V": 123.5, "PBE0-D3(BJ)": 112.1, "LC-ωPBE-D3(BJ)": 142.2, "ωB97M-V in C-PCM": 136.9}, {"member": "H₂O₂ with F⁻, as an oxidant", "ωB97M-V": 114.7, "PBE0-D3(BJ)": 107.0, "r²SCAN-D4": 75.1, "LC-ωPBE-D3(BJ)": 143.9, "ωB97M-V in C-PCM": 103.7}, {"member": "H₂O₂ with NH₃, as an oxidant", "PBE0-D3(BJ)": 75.9, "r²SCAN-D4": 53.9, "LC-ωPBE-D3(BJ)": 109.8, "ωB97M-V in C-PCM": 89.5}, {"member": "H₂O₂ with HCl, as an oxidant", "ωB97M-V": 130.4, "PBE0-D3(BJ)": 127.0, "r²SCAN-D4": 102.2, "LC-ωPBE-D3(BJ)": 148.9, "ωB97M-V in C-PCM": 140.5}, {"member": "peracetic acid with HF, as an oxidant", "ωB97M-V": 120.8, "PBE0-D3(BJ)": 111.0, "LC-ωPBE-D3(BJ)": 142.2, "ωB97M-V in C-PCM": 133.3}, {"member": "H₂SO₅, as an oxidant", "ωB97M-V": 142.8, "PBE0-D3(BJ)": 125.8, "LC-ωPBE-D3(BJ)": 160.5, "ωB97M-V in C-PCM": 164.6}, {"member": "ClO⁻, as an oxidant", "ωB97M-V": 61.2, "PBE0-D3(BJ)": 52.8, "r²SCAN-D4": 43.0, "LC-ωPBE-D3(BJ)": 89.6, "ωB97M-V in C-PCM": 58.3}]}, {"quantity": "the free energy of the whole reaction with the neutral reagent, between separate molecules with no explicit water at 25 °C, in kJ/mol", "methods_and_checks": ["Each cluster is a free molecule, whose name gives the bond that breaks after a dash, or as atoms 1 and 2 of its SMILES, and one step's rate isn't a film's etch rate. The functionals' values are def2-TZVPD single points by PySCF 2.15.1, in SMD water unless another continuum is named, on B3LYP-D4's structures, which a learned potential proposed, and with B3LYP-D4's vibrations. Any CCSD(T) is Psi4 1.11's DLPNO, with MP2's correction to the basis limit and ωB97M-V's solvation. The separate reactants are the cluster alone, and the etchant with its waters, each at 1 mol/L but for water, which is pure.", "Against eight measured equilibria, ωB97M-V's net reactions are 28 kJ/mol (109%) too favourable for the four in which HF replaces a borate's OH, and 6 (47%) off on average for the rest.", {"for": ["HF"], "about": "Against the NBS tables (Wagman et al., J. Phys. Chem. Ref. Data 11, Suppl. 2, 1982), ωB97M-V in SMD hydrates a lone HF 14 kJ/mol (43%) too weakly, and a water 4 kJ/mol (16%) too strongly, which by itself makes the side with HF too high."}], "members": [{"member": "water", "ωB97M-V": -30.1, "PBE0-D3(BJ)": -11.1, "r²SCAN-D4": -24.7, "LC-ωPBE-D3(BJ)": -14.2, "CCSD(T)": -21.5, "ωB97M-V in C-PCM": -32.1}, {"member": "HF", "ωB97M-V": -63.1, "PBE0-D3(BJ)": -41.7, "r²SCAN-D4": -58.3, "LC-ωPBE-D3(BJ)": -45.7, "CCSD(T)": -54.3, "ωB97M-V in C-PCM": -62.8}, {"member": "H₂O₂, as an oxidant", "ωB97M-V": -463.4, "PBE0-D3(BJ)": -438.4, "r²SCAN-D4": -453.0, "LC-ωPBE-D3(BJ)": -452.1, "CCSD(T)": -468.3, "ωB97M-V in C-PCM": -465.5}, {"member": "peracetic acid, as an oxidant", "ωB97M-V": -466.8, "PBE0-D3(BJ)": -439.4, "r²SCAN-D4": -446.8, "LC-ωPBE-D3(BJ)": -456.5, "CCSD(T)": -468.9, "ωB97M-V in C-PCM": -466.9}, {"member": "H₂SO₅, as an oxidant", "ωB97M-V": -485.6, "PBE0-D3(BJ)": -460.4, "r²SCAN-D4": -467.6, "LC-ωPBE-D3(BJ)": -477.9, "CCSD(T)": -488.1, "ωB97M-V in C-PCM": -486.8}], "agreement": {"margin": 4.0, "all methods": {"on_each_member's_sign": {"agree": 5, "disagree": 0}, "on_each_pair's_order": {"agree": 9, "disagree": 1}}, "PBE0-D3(BJ) against ωB97M-V": {"on_each_member's_sign": {"agree": 5, "disagree": 0}, "on_each_pair's_order": {"agree": 9, "disagree": 0, "too_close_to_tell": 1}, "mean_difference": 23.6, "mean_absolute_difference_as_percent_of_the_mean_size": 7.8, "mean_absolute_difference_in_changes_between_members_as_percent_of_their_mean_size": 1.6}, "r²SCAN-D4 against ωB97M-V": {"on_each_member's_sign": {"agree": 5, "disagree": 0}, "on_each_pair's_order": {"agree": 9, "disagree": 0, "too_close_to_tell": 1}, "mean_difference": 11.7, "mean_absolute_difference_as_percent_of_the_mean_size": 3.9, "mean_absolute_difference_in_changes_between_members_as_percent_of_their_mean_size": 3.3}, "LC-ωPBE-D3(BJ) against ωB97M-V": {"on_each_member's_sign": {"agree": 5, "disagree": 0}, "on_each_pair's_order": {"agree": 9, "disagree": 0, "too_close_to_tell": 1}, "mean_difference": 12.5, "mean_absolute_difference_as_percent_of_the_mean_size": 4.1, "mean_absolute_difference_in_changes_between_members_as_percent_of_their_mean_size": 1.9}, "CCSD(T) against ωB97M-V": {"on_each_member's_sign": {"agree": 5, "disagree": 0}, "on_each_pair's_order": {"agree": 9, "disagree": 0, "too_close_to_tell": 1}, "mean_difference": 1.58, "mean_absolute_difference_as_percent_of_the_mean_size": 1.8, "mean_absolute_difference_in_changes_between_members_as_percent_of_their_mean_size": 2.9}, "ωB97M-V in C-PCM against ωB97M-V": {"on_each_member's_sign": {"agree": 5, "disagree": 0}, "on_each_pair's_order": {"agree": 9, "disagree": 0, "too_close_to_tell": 1}, "mean_difference": -1.02, "mean_absolute_difference_as_percent_of_the_mean_size": 0.4, "mean_absolute_difference_in_changes_between_members_as_percent_of_their_mean_size": 0.5}}}]}